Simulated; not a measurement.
{"formula": "Cu3NbS4", "space_group": "P-43m", "property": "the gap, split-off energies, and Rashba and valley splittings of an insulator", "method": {"name": "a study of the band edges with spin–orbit coupling, starting from the crystal as relaxed in r²SCAN", "program": "dft", "settings": {"functional": "r2SCAN"}, "run_in": "r²SCAN with spin–orbit coupling", "as_run": ["The DFT code calculated the crystal again in r²SCAN with spin–orbit coupling, self-consistently and with no atom moved."], "in_general": "The DFT code finds the band edges self-consistently with spin–orbit coupling, on the ground state's structure. A Rashba or other linear coefficient is half the slope at which the spins' branches part, from where time reversal joins them. In r²SCAN, split-off energies lie typically 5% under the measurements in Carrier and Wei (arXiv:cond-mat/0403409). One giant Rashba splitting matches Sakano's photoemission (arXiv:1205.3005). The gaps are too narrow. The DFT code gives the levels and spins. Our own scripts take their differences and slopes, and take the crystal field out of a split-off energy by Hopfield's model."}, "notes": ["The DFT code calculated the crystal again in r²SCAN with spin–orbit coupling, self-consistently and with no atom moved."], "structure": {"cell": {"a": 5.485}, "sites": [["Cu", "3c", 0, 0.5, 0.5], ["Nb", "1b", 0.5, 0.5, 0.5], ["S", "4e", 0.2568, 0.2568, 0.2568]], "relaxed_in": "r²SCAN", "starting_structure": "a measured one from the Crystallography Open Database"}, "values": {"band_gap_with_spin–orbit_coupling_in_r²SCAN_in_eV": 1.79, "split-off_energy_of_the_valence_edge_in_r²SCAN_in_eV": 0.053, "spin_splitting_at_the_valence_edge_in_r²SCAN_in_meV": 0, "linear_coefficient_of_the_valence_edge's_spin_splitting_in_r²SCAN_in_eV_Å": 0, "share_of_Rashba's_pattern_in_the_valence_edge's_spins_in_r²SCAN_in_%": 0, "share_of_the_valence_edge's_spins_on_one_axis_in_r²SCAN_in_%": null, "overall_share_of_the_valence_edge's_spins_on_one_axis_in_r²SCAN_in_%": null, "split-off_energy_of_the_conduction_edge_in_r²SCAN_in_eV": null, "spin_splitting_at_the_conduction_edge_in_r²SCAN_in_meV": 0, "linear_coefficient_of_the_conduction_edge's_spin_splitting_in_r²SCAN_in_eV_Å": 0.06, "share_of_Rashba's_pattern_in_the_conduction_edge's_spins_in_r²SCAN_in_%": 0, "share_of_the_conduction_edge's_spins_on_one_axis_in_r²SCAN_in_%": 50, "overall_share_of_the_conduction_edge's_spins_on_one_axis_in_r²SCAN_in_%": 33, "valley_splitting_of_the_valence_edge_in_r²SCAN_in_meV": 0}, "notes_on_the_results": {"notes": ["Band gap with the coupling: 1.79 eV, indirect, from R to X, against 1.83 eV without it.", "Without the coupling, the valence edge at R is a threefold level. With it, the edge there is twofold, counting spins, and a fourfold level lies 53 meV lower, which is the split-off energy. The coupling has the reverse of its sign in p orbitals, so papers often give this energy a minus sign.", "Without the coupling, the conduction edge isn't a threefold level that lies clear of the other bands, so it gets no split-off energy.", "Spins at the valence edge: the band's two branches lie within 1 meV of each other. Near R they have no splitting that is linear in k, or one with a coefficient under 0.05 eV Å.", "Spins at the conduction edge: the band's two branches lie within 1 meV of each other. Near X they part by 2αk, with a linear coefficient α of 0.06 eV Å across [1 0 0] and next to nothing along it. The spins turn the opposite way to k as k goes round the point, in Dresselhaus's pattern. Their component along any one axis makes up at most 50% of their squared length, with each direction of k weighted by its splitting squared. The points that are equivalent to it, or nearly, have other axes, and over them all the share is 33%. Rashba's pattern makes up 0% of the spins' squared length, with the same weights."]}, "run_times": {"this_calculation": ["r²SCAN+SOC single point with band energies (8 atoms, 54 k-points, with a search for the band edges over many further k-points): 22 s on 16 vCPUs (AMD EPYC)."]}}